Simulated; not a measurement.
{"material": "amorphous SiO₂/largely crystalline HfO₂ with an oxide layer of 75% La and 25% P", "family": "dipole layers between amorphous silica and largely crystalline hafnia", "design": {"dopant": "La", "codopant": "P", "share": 25}, "added_cations_1e14_per_cm2": {"La": 5.44, "P": 1.81}, "method": "Learned potentials made this structure. NEP89 quenched the two films, and PET-MAD relaxed them, and then, with every mass set to 25 u, melted the middle of the stack at 5000 K, held it at 3200 K for 4.5 ps, cooled it to 1400 K in 9 ps and then to 100 K, and relaxed it. r²SCAN at 500 eV (PAW, Γ point, dipole correction) then relaxed it for up to 12 steps, towards 0.12 eV/Å. Atoms tagged 0 stayed where the potentials put them, and those tagged 2 moved as one body. The undoped stacks' and crystalline oxides' values were calculated beforehand in the DFT code, with the same PAW files. A threshold shift is the vacuum step of a blank, which is the same stack with a layer of HfO₂, less this stack's. In trials with P alone, no chain of bonds joined the silica to the hafnia in 3 of 16 cells. The shift of such a cell is that of two separate faces with the oxide between them, and not of a bonded gate stack.", "check_against_measurements": "This method missed its check: for six elements, differences between mean shifts were 0.32 V off, where 0.25 was allowed and predicting no change gives 0.44. That supports a large change's direction, and not its size. The other quantities are unchecked. No measured shift was compared for P.", "limits": "There is no silicon channel, gate metal or fixed charge, and the layer was put at the interface by hand. The potentials have no explicit long-range electrostatics. PET-MAD's energies favour large dipoles more than r²SCAN's do, so it probably exaggerates differences between layers. The slab's free faces can set its gap. The melt's height is fixed by an assumed volume for each oxide, which the added thickness mostly repeats.", "note": "This is one small glass. Its step scatters from glass to glass by 0.6 to 1.2 V, depending on the layer, so only the mean of many is a prediction. A state's shares are as the DFT code divides it among the atoms, and another division would give other shares.", "zero_of_the_shifts": "The blank only adds HfO₂ to HfO₂, which should shift nothing, yet its vacuum step lies 0.26 ± 0.05 V from that of the stack with no layer, for an unknown cause. So the zero of these shifts is unsure by about that much, and those from the blank were mostly more negative than the measured ones.", "threshold_shift_of_all_cells_V": {"mean": -0.515, "standard_error": 0.074, "cells": 128, "mean_from_the_stack_with_no_layer": -0.25}, "r2SCAN": {"vacuum_step_hafnia_less_silica_eV": -2.362, "slab_gap_eV": 3.798, "highest_filled_state_shares": {"O": 0.94, "Si": 0.01, "Hf": 0.0, "La": 0.01, "P": 0.04}, "lowest_empty_state_shares": {"O": 0.4, "Si": 0.0, "Hf": 0.55, "La": 0.05, "P": 0.0}, "threshold_shift_V": 1.085, "largest_force_left_eV_per_angstrom": 0.119, "dopants": {"La": {"effective_coordination_number": 5.0, "oxygen_bond_angstrom": 2.4, "share_of_its_oxygens_on_Si": 0.43, "share_of_its_oxygens_on_Hf": 0.68}, "P": {"effective_coordination_number": 3.9, "oxygen_bond_angstrom": 1.541, "share_of_its_oxygens_on_Si": 0.25, "share_of_its_oxygens_on_Hf": 0.38}}, "Si_O_Si_bridges": 41, "oxygens_on_one_Si": 14, "O_O_bonds": 0}, "structure_from_the_learned_potentials": {"cell_angstrom": [10.5, 10.5, 30.0], "elements": "O O O O O O Si O Si Si Si O O O O O Si Si Si O O O O O O Si Si Si O O O Si O O O O Si O O O O Si O O O O Si Si O O Si Si O O Si O O O O O Si Si Si Si O O O Si O O O Si O O Hf O O Hf Hf Hf O O O Hf O O O O Hf O O O Hf O O Hf O O O O Hf O Hf O O Hf O O O O O O Hf Hf Hf O Hf Hf O O O Hf Hf O Hf O O O Hf O Hf O O O O O O O O Hf Hf O O Hf O La La O O O La P O La O O O La O O O O O O La P", "tags": "0100011001001011101011011001110111101000011011110111000011000001101010102222111211211221221221212221112212222111221111111222111212112121212222111111111111111111111111", "positions_angstrom": [[2.609, 7.785, 8.348], [6.823, 6.478, 12.051], [5.663, 5.964, 8.565], [4.306, 8.141, 6.4], [8.296, 1.01, 6.236], [8.286, 8.702, 11.854], [7.807, 1.344, 14.082], [8.242, 5.737, 7.56], [5.286, 4.387, 8.499], [0.331, 5.859, 11.194], [10.488, 8.053, 6.514], [6.395, 3.799, 7.49], [3.424, 2.394, 11.801], [2.153, 3.563, 5.78], [5.096, 3.786, 10.015], [1.17, 9.705, 9.599], [3.764, 3.79, 11.012], [8.825, 5.439, 6.074], [1.257, 8.116, 9.195], [3.838, 4.085, 7.837], [4.713, 0.718, 10.433], [4.107, 4.761, 12.273], [0.274, 1.742, 6.07], [7.732, 2.956, 14.185], [2.843, 7.513, 15.637], [6.728, 1.001, 6.567], [0.624, 3.317, 6.314], [4.066, 8.074, 14.708], [7.84, 7.08, 9.742], [9.587, 0.293, 10.829], [6.477, 1.127, 8.195], [5.788, 0.189, 9.345], [1.189, 5.403, 12.475], [7.046, 10.2, 10.218], [4.76, 0.579, 13.139], [6.797, 8.0, 7.584], [1.018, 3.538, 9.465], [1.538, 8.068, 5.996], [9.853, 0.628, 8.264], [2.889, 5.972, 6.325], [6.051, 10.086, 6.143], [0.914, 4.232, 16.801], [0.907, 1.944, 9.848], [4.785, 4.361, 5.42], [4.895, 6.739, 14.408], [2.476, 4.026, 10.044], [3.895, 0.864, 11.809], [0.166, 0.498, 9.649], [9.567, 6.902, 5.776], [0.021, 4.557, 10.234], [8.176, 10.231, 11.38], [8.063, 7.172, 11.344], [9.976, 4.324, 5.744], [4.895, 9.647, 8.464], [7.15, 6.618, 8.377], [6.222, 2.207, 5.583], [3.276, 4.557, 18.131], [1.117, 7.047, 10.387], [7.487, 4.775, 5.311], [0.604, 3.731, 7.868], [3.409, 4.463, 6.303], [5.507, 8.925, 7.146], [6.265, 3.812, 5.869], [4.947, 0.494, 14.754], [0.844, 8.656, 12.734], [0.049, 7.833, 8.166], [9.083, 0.722, 14.908], [2.859, 7.511, 6.764], [9.401, 6.358, 11.719], [9.984, 9.557, 6.165], [7.742, 0.733, 12.583], [9.77, 0.587, 6.657], [8.907, 3.576, 22.675], [1.914, 8.828, 22.682], [7.157, 10.241, 23.16], [3.657, 1.182, 24.689], [3.73, 7.429, 20.87], [3.762, 0.564, 19.099], [4.159, 3.114, 17.016], [5.409, 2.328, 24.263], [3.777, 4.68, 20.972], [4.665, 9.462, 15.256], [3.662, 8.873, 24.64], [8.702, 10.093, 16.581], [7.169, 2.224, 20.376], [1.91, 6.106, 22.872], [7.16, 6.432, 24.685], [9.262, 7.109, 19.497], [7.159, 4.991, 23.159], [1.91, 3.578, 22.678], [10.181, 1.973, 20.445], [5.412, 3.574, 22.676], [3.658, 10.24, 23.164], [5.439, 7.163, 19.024], [8.909, 8.825, 22.679], [7.209, 6.063, 19.394], [0.16, 6.432, 24.687], [5.407, 0.854, 22.875], [7.159, 1.183, 24.685], [2.43, 9.492, 18.78], [0.056, 5.655, 19.1], [0.083, 4.748, 20.923], [8.908, 2.329, 24.26], [3.66, 3.623, 24.634], [3.638, 9.965, 20.991], [1.911, 7.577, 24.265], [1.909, 0.855, 22.874], [0.158, 1.183, 24.687], [3.661, 6.43, 24.685], [4.0, 1.534, 15.565], [7.166, 4.752, 21.08], [7.931, 1.354, 17.413], [0.159, 10.242, 23.163], [3.659, 4.991, 23.159], [8.804, 8.82, 20.5], [8.382, 9.696, 18.701], [5.423, 3.343, 20.548], [3.885, 5.916, 19.403], [0.791, 3.826, 18.393], [0.155, 10.278, 16.891], [0.565, 5.818, 16.993], [5.41, 7.578, 24.261], [1.909, 2.328, 24.263], [0.158, 8.874, 24.638], [5.419, 8.578, 20.566], [5.43, 9.912, 18.964], [5.315, 1.968, 18.389], [8.909, 0.852, 22.872], [2.076, 8.604, 20.55], [5.407, 8.826, 22.676], [7.0, 0.699, 19.066], [7.147, 10.074, 20.974], [5.41, 6.103, 22.87], [0.203, 9.421, 20.898], [7.156, 8.874, 24.635], [2.635, 1.712, 17.92], [7.159, 3.625, 24.637], [5.67, 4.671, 19.064], [0.156, 3.625, 24.634], [0.159, 4.993, 23.16], [8.91, 7.578, 24.264], [8.91, 6.104, 22.873], [7.163, 7.524, 20.817], [8.874, 3.35, 20.624], [5.617, 3.958, 16.007], [1.74, 2.878, 20.328], [7.889, 3.657, 16.524], [6.536, 0.757, 14.981], [7.656, 6.397, 17.392], [9.457, 7.947, 16.392], [2.673, 5.515, 13.973], [2.072, 9.381, 13.06], [3.305, 8.374, 13.245], [6.332, 5.08, 13.572], [2.253, 3.82, 15.903], [7.245, 8.585, 16.08], [2.008, 10.212, 14.361], [1.25, 8.223, 17.032], [10.264, 3.366, 16.054], [2.593, 10.365, 11.923], [3.91, 1.986, 20.548], [8.697, 4.52, 18.924], [1.734, 6.861, 19.334], [7.98, 6.279, 15.018], [1.27, 1.39, 15.728], [8.05, 7.27, 16.168]]}, "structure_after_r2SCAN": {"cell_angstrom": [10.5, 10.5, 30.0], "elements": "O O O O O O Si O Si Si Si O O O O O Si Si Si O O O O O O Si Si Si O O O Si O O O O Si O O O O Si O O O O Si Si O O Si Si O O Si O O O O O Si Si Si Si O O O Si O O O Si O O Hf O O Hf Hf Hf O O O Hf O O O O Hf O O O Hf O O Hf O O O O Hf O Hf O O Hf O O O O O O Hf Hf Hf O Hf Hf O O O Hf Hf O Hf O O O Hf O Hf O O O O O O O O Hf Hf O O Hf O La La O O O La P O La O O O La O O O O O O La P", "tags": "0100011001001011101011011001110111101000011011110111000011000001101010102222111211211221221221212221112212222111221111111222111212112121212222111111111111111111111111", "positions_angstrom": [[2.609, 7.785, 8.348], [6.771, 6.558, 12.01], [5.663, 5.964, 8.565], [4.306, 8.141, 6.4], [8.296, 1.01, 6.236], [8.327, 8.705, 11.843], [7.833, 1.332, 13.984], [8.242, 5.737, 7.56], [5.286, 4.387, 8.499], [0.29, 5.829, 11.172], [10.488, 8.053, 6.514], [6.395, 3.799, 7.49], [3.406, 2.401, 11.779], [2.153, 3.563, 5.78], [5.092, 3.779, 10.009], [1.174, 9.689, 9.588], [3.746, 3.79, 10.978], [8.825, 5.439, 6.074], [1.254, 8.098, 9.196], [3.838, 4.085, 7.837], [4.759, 0.799, 10.378], [4.089, 4.774, 12.227], [0.274, 1.742, 6.07], [7.77, 2.941, 14.094], [2.865, 7.52, 15.499], [6.728, 1.001, 6.567], [0.624, 3.317, 6.314], [4.116, 8.061, 14.591], [7.859, 7.088, 9.726], [9.601, 0.29, 10.811], [6.477, 1.127, 8.195], [5.807, 0.179, 9.326], [1.128, 5.343, 12.456], [7.055, 10.145, 10.179], [4.801, 0.579, 13.051], [6.797, 8.0, 7.584], [1.004, 3.525, 9.456], [1.538, 8.068, 5.996], [9.853, 0.628, 8.264], [2.889, 5.972, 6.325], [6.051, 10.086, 6.143], [0.974, 4.194, 16.667], [0.928, 1.931, 9.84], [4.785, 4.361, 5.42], [4.927, 6.711, 14.34], [2.456, 4.044, 10.028], [3.922, 0.885, 11.738], [0.182, 0.488, 9.634], [9.567, 6.902, 5.776], [-0.015, 4.523, 10.223], [8.188, 10.216, 11.328], [8.057, 7.188, 11.326], [9.976, 4.324, 5.744], [4.895, 9.647, 8.464], [7.15, 6.618, 8.377], [6.222, 2.207, 5.583], [3.346, 4.494, 18.032], [1.096, 7.003, 10.366], [7.487, 4.775, 5.311], [0.604, 3.731, 7.868], [3.409, 4.463, 6.303], [5.507, 8.925, 7.146], [6.265, 3.812, 5.869], [4.992, 0.47, 14.654], [0.912, 8.636, 12.604], [0.049, 7.833, 8.166], [9.126, 0.686, 14.764], [2.859, 7.511, 6.764], [9.36, 6.323, 11.709], [9.984, 9.557, 6.165], [7.715, 0.747, 12.489], [9.77, 0.587, 6.657], [9.02, 3.497, 22.523], [2.027, 8.748, 22.53], [7.27, 10.162, 23.008], [3.77, 1.102, 24.537], [3.84, 7.372, 20.731], [3.865, 0.502, 18.946], [4.22, 3.067, 16.879], [5.522, 2.249, 24.111], [3.889, 4.622, 20.833], [4.72, 9.441, 15.159], [3.776, 8.793, 24.488], [8.75, 10.04, 16.414], [7.274, 2.181, 20.21], [2.023, 6.026, 22.72], [7.273, 6.352, 24.533], [9.376, 7.067, 19.361], [7.272, 4.911, 23.007], [2.023, 3.498, 22.526], [10.287, 1.92, 20.286], [5.525, 3.495, 22.524], [3.771, 10.161, 23.012], [5.544, 7.112, 18.888], [9.022, 8.746, 22.527], [7.312, 6.022, 19.255], [0.274, 6.352, 24.535], [5.521, 0.774, 22.723], [7.272, 1.103, 24.533], [2.534, 9.422, 18.631], [0.155, 5.606, 18.967], [0.184, 4.686, 20.781], [9.021, 2.249, 24.108], [3.773, 3.544, 24.482], [3.739, 9.907, 20.838], [2.024, 7.497, 24.113], [2.022, 0.776, 22.722], [0.272, 1.104, 24.535], [3.774, 6.35, 24.533], [4.036, 1.504, 15.459], [7.278, 4.698, 20.937], [8.021, 1.312, 17.27], [0.272, 10.163, 23.011], [3.772, 4.911, 23.007], [8.911, 8.782, 20.336], [8.463, 9.639, 18.544], [5.527, 3.284, 20.399], [3.987, 5.862, 19.264], [0.851, 3.772, 18.248], [0.194, 10.23, 16.748], [0.653, 5.782, 16.859], [5.523, 7.498, 24.109], [2.022, 2.249, 24.111], [0.271, 8.794, 24.486], [5.526, 8.522, 20.409], [5.534, 9.851, 18.81], [5.401, 1.907, 18.229], [9.022, 0.773, 22.72], [2.184, 8.541, 20.4], [5.52, 8.746, 22.524], [7.089, 0.654, 18.905], [7.251, 10.026, 20.827], [5.523, 6.023, 22.718], [0.312, 9.368, 20.762], [7.27, 8.795, 24.483], [2.7, 1.662, 17.827], [7.272, 3.546, 24.485], [5.775, 4.62, 18.926], [0.269, 3.545, 24.482], [0.272, 4.913, 23.008], [9.023, 7.498, 24.112], [9.023, 6.025, 22.721], [7.276, 7.484, 20.669], [8.984, 3.293, 20.469], [5.659, 3.933, 15.887], [1.854, 2.828, 20.151], [7.946, 3.645, 16.393], [6.577, 0.744, 14.9], [7.731, 6.375, 17.264], [9.513, 7.891, 16.209], [2.651, 5.526, 13.897], [2.131, 9.37, 12.938], [3.378, 8.383, 13.126], [6.326, 5.05, 13.441], [2.32, 3.773, 15.794], [7.295, 8.527, 15.909], [2.055, 10.203, 14.236], [1.295, 8.193, 16.913], [10.321, 3.351, 15.905], [2.645, 10.359, 11.808], [4.026, 1.925, 20.398], [8.799, 4.478, 18.78], [1.825, 6.807, 19.218], [8.023, 6.192, 14.899], [1.285, 1.358, 15.6], [8.107, 7.22, 16.015]]}, "run_times": ["melt and quench of 2 cells with the learned potential PET-MAD, 64 runs (166 atoms): 2,518 to 6,995 s each on 4 vCPUs (AMD EPYC, Intel Xeon).", "r²SCAN relaxation, 128 runs (166 atoms): 120 to 967 s each on 16 vCPUs (AMD EPYC, Intel Xeon).", "HSE06 single point, 4 runs (166 atoms): 465 to 1,938 s each on 16 vCPUs (AMD EPYC, Intel Xeon)."]}